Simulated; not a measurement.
{"formula": "CsUPo2", "space_group": "P6_3/mmc", "property": "refractive index and optical absorption", "method": {"name": "r²SCAN+rVV10 by independent particles, moved to HSE06's gap, without excitons, local fields, phonons or spin–orbit coupling", "program": "dft", "known_error": "In our test on PbTe, whose gap spin–orbit coupling nearly closes, this method falsely made it a solar cell of 28% efficiency."}, "notes": ["Spin–orbit coupling, which is left out, splits a partly filled f shell, and may change the gap and this spectrum markedly.", "The onsets share the error of HSE06's gap. We have no test on such magnets, and in our tests on four magnetic dioxides of actinides HSE06 missed the measured gap by 0.3 eV on average.", "The remaining notes are on the crystal's structure and ground state.", "Nearly all the compounds of Po from which the hull is built are copies of like elements' compounds, so a missing competing phase is likelier than usual.", "A partly filled 5f shell has several states in r²SCAN, and a calculation can end in one that is up to 0.1 eV per atom above the lowest, with another gap and another ranking of the magnetic orders.", "The ground state's moments on uranium are the spins alone, without the orbital moments that spin–orbit coupling brings. The real moments on uranium, and their order, may be quite different, or they may vanish.", "Without spin–orbit coupling, the gap in r²SCAN+rVV10 of a compound of Pb, Bi or Po can be far wider than the real one, as it is in PbTe and Bi₂Te₃.", "With spin–orbit coupling a gap in r²SCAN+rVV10 is usually too narrow, so it needn't be nearer the real one than the gap without.", "r²SCAN+rVV10 can choose the wrong magnetic order, or give one to a crystal that really has none."], "caution": "Some of these results are doubtful; see the notes after them.", "structure": {"cell": {"a": 4.734, "c": 18.113}, "sites": [["Cs", "2c", "1/3", "2/3", 0.25], ["U", "2a", 0, 0, 0], ["Po", "4f", "1/3", "2/3", 0.6001]], "relaxed_in": "r²SCAN+rVV10", "starting_structure": "a guess, made by putting other elements into another crystal's structure, with its cell estimated from like compounds, by learned potentials and a fit to DFT's volumes"}, "values": {"refractive_index_at_long_wavelengths": 2.64, "electronic_permittivity": 6.98, "refractive_index_at_589_nm": 2.38, "refractive_index_at_589_nm_by_polarisation": {"across c": 2.33, "along c": 2.48}, "birefringence_at_long_wavelengths": 0.279, "birefringence_at_589_nm": 0.146, "abbe_number": null, "onset_of_direct_absorption_at_1_per_μm_eV": 1.24, "onset_above_band_gap_eV": 0.0, "onset_of_direct_absorption_at_10_per_μm_eV": 1.52, "direct_absorption_at_589_nm_per_μm": 4.5, "efficiency_of_an_ideal_solar_cell_0.5_μm_thick_by_direct_absorption_percent": 32.5}, "ground_state": {"method": "r²SCAN+rVV10", "program": "dft", "energy_above_hull_meV_per_atom": 0, "magnetic_order": "ferromagnetic", "kind_of_order_is_decided_in_this_method": false}, "notes_on_the_results": {"notes": ["Spin–orbit coupling takes much of r²SCAN+rVV10's gap, so this spectrum, which lacks it, may be far from the real one.", "Every transition is moved up by 0.90 eV, which makes the least direct gap 1.24 eV, as in HSE06. That is also its band gap.", "The transition across r²SCAN+rVV10's least direct gap, at M, is weak: its Kane energy 2|p|²/m is 0.37 eV, as a mean over polarisations (0.55 across c and 0.00 along c). That is summed over the 2 transitions within about 0.03 eV of the lowest. The first transition at that point whose mean Kane energy is 1 eV or more lies 1.85 eV higher.", "Some polarisation reaches 1 per μm at 1.24 eV, and at 1.33 eV all of them do, a spread of 0.09 eV. By axis, it is first reached at 1.24 eV across c and 1.33 eV along c.", "Up to 8 eV, the mean ε₂, smoothed by 0.1 eV, has peaks of 3.8 at 1.6 eV, 7.5 at 3.7 eV and 10 at 6.2 eV.", "Light of 589 nm lies above the direct gap, so the index there is the real part of a complex one, which we haven't tested and which can change fast with the wavelength. The mean index rises by 0.2710 from 656 to 486 nm, for an Abbe number of 5.1, which doesn't count, since the crystal absorbs at or near those wavelengths.", "Sunlight (AM1.5G) offers 38.2 mA/cm² above the band gap of 1.24 eV, of which a film 500 nm thick on a mirror, with no reflection at its front, absorbs 37.5. With only the radiative loss of a perfect absorber with that gap, a film's efficiency would be 32.5%. That is as uncertain as the absorption near the edge.", "The shift exceeds the gap that it corrects, so the strength of the absorption near the edge is uncertain. Where that absorption is strong, the index is uncertain too, even at long wavelengths. In a magnet one shift for all transitions is crude, and those within an ion's own shell, which colour many such crystals, are missing. With uranium and Po, spin–orbit coupling could lower the edge by anything from almost nothing to about 1.2 eV, and no value from this spectrum is corrected for that. If p, d or f levels of uranium and Po form a band edge, spin–orbit coupling mixes them, which can brighten a weak or forbidden transition, though not one that parity forbids, and can shrink the spread between polarisations. r²SCAN+rVV10 misplaces the f levels of uranium, so the transitions from or to them are unreliable.", "The remaining notes are on the crystal's structure and ground state.", "The magnetic order is undecided, since the lowest states are too close to rank with confidence.", "The gap depends on the order: in r²SCAN+rVV10 and on the same k-points, another state, with opposed spins and no net moment, has a gap that is 0.07 eV wider.", "The magnetic order is in doubt, since the runs that ranked the orders may have filled the orbitals differently."]}, "run_times": {"this_property": ["HSE06 single point with band energies, with its SCF unconverged (8 atoms, 50 k-points, bands at 5 k-points, spin-polarised): 1.9 min on 16 vCPUs (Intel Xeon).", "HSE06 single point with band energies (8 atoms, 50 k-points, bands at 5 k-points, spin-polarised): 16 min on 16 vCPUs (Intel Xeon).", "HSE06 single point with band energies (8 atoms, 50 k-points, bands at 5 k-points, spin-polarised): 2.3 min on 32 vCPUs (Intel Xeon).", "PBEsol+U single point, 2 runs (8 atoms, 9 k-points, spin-polarised): 13 to 59 s each on 4 vCPUs (Intel Xeon).", "PBEsol+U search for the lowest filling of the orbitals (8 atoms, 9 k-points, spin-polarised, light settings): 36 s on 4 vCPUs (Intel Xeon).", "r²SCAN+rVV10 single point with independent-particle optics (8 atoms, 128 k-points, 83 empty bands, k·p interpolation between the k-points, spin-polarised): 8.3 min on 16 vCPUs (Intel Xeon).", "r²SCAN+rVV10 single point with independent-particle optics (8 atoms, 128 k-points, 1 k-point for the optics, 36 empty bands, spin-polarised): 11 min on 4 vCPUs (Intel Xeon).", "Together these used 9.1 vCPU-hours."]}}